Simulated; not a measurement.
{"property": "binding energies and charge levels of a defect pair", "host": "4H-SiC", "formula": "SiC", "space_group": "P6_3mc", "defect": "vanadium (V, which isn't a vacancy) on a site of Si next to a vacancy of Si", "symbol": "V_Si–v_Si", "method": "The defects' values and the gaps are calculated by DFT, and not measured. The main ones are the hybrid HSE06's, with r²SCAN's beside them where those were obtained. The program is the DFT code (and for some runs version 0.2.0), a plane-wave PAW code, at 420 eV, with one mean-value k-point in each supercell. In every functional the cell is held at r²SCAN's lattice, and the host's sites and the distances between them are r²SCAN's. At each charge r²SCAN relaxed many starts in the small cell (sites, bonds made or broken, spins and random moves), and the best of those in the main cell. HSE06 then relaxed the best few at the charges that might be stable, with further starts where a carrier might settle on one atom. In the main cell the lowest states' energies add r²SCAN's change from that k-point to a 2×2×2 mesh. Charged cells have Kumagai and Oba's correction (Phys. Rev. B 89, 195205), by our own code, with the static permittivity. Band edges are the perfect crystal's in the same functional, a hybrid's from a coarse mesh plus r²SCAN's change to a fine one, and they aren't shifted to the measured gap. As a check of the size, r²SCAN's lowest structures were relaxed again in the large cell. There is no spin–orbit coupling, dispersion term or vibrational energy. Each run's spin is collinear and fixed. Open shells with no net spin were tried only on dangling bonds in a covalent crystal, or where some moments had turned over by themselves. Holes on separate anions were mostly tried only with parallel spins, so their net spin is undecided.", "known_error": "Against 60 measured levels of pairs, most of them in Si and none a deep one in an oxide, this method's HSE06 missed by 0.09 eV on average and by at most 0.42, so close levels or spins may be in the wrong order, and 14 of the 60 came out metastable or at or beyond a band's edge. Against 18 measured binding energies HSE06 missed by 0.21 eV on average and by at most 0.74, nearly always binding too strongly. Other functionals' values weren't checked against measurements. Levels in wide-gap oxides and nitrides are probably less sure, since they move with the share of exact exchange. The large cell moved about 95% of r²SCAN's levels and bindings by 0.09 eV or less, though it tends to move a layered host's further. Searching 61 defects again, with three times the random moves, found a lower state in HSE06 for 5 of them, by 0.2 to 0.5 eV, and at 7 of 183 stable charges.", "definitions": "The two parts are nearest neighbours of their kinds of site, and an interstitial lies beside its partner or on an atom beside it. A binding energy is the separate parts' energy less the pair's, so it's positive where they attract. At a fixed charge the parts share it in the cheapest way that their counted states allow, which may leave a hole (h⁺) or an electron (e⁻) to the crystal. At a given Fermi level each has its own stable charge, and electrons come and go at that level. A neutral defect is the lowest of its neutral state and its charged ones with their carriers given to the crystal, at the band's edge or self-trapped. Each charge has the lowest sites, shape and spin that were found for it, so a level may join states on unlike sites. Levels are thermodynamic. Stable charges, structures and unlabelled values are HSE06's. A level at or just beyond an edge is of a localised state, and may lie inside the real gap, above all where HSE06's is too narrow. Another functional's values are for the same charges, from its own valence band, and may lie outside its own gap. They're left out where no such state was obtained in it, or its lowest isn't counted. A state isn't counted if a carrier has over 30% of its weight spread on the far half of the atoms, so shallow, hydrogen-like levels are missing, and such a donor or acceptor shows as charged across the gap. Nor is one in which the host breaks down at an extreme charge, by joining its anions with more holes than the parts bring or by further atoms leaving their sites, though most that have a milder charge's shape do count, as do most pairs with v_O at +2. Such states weren't searched in full. A state's energy is its cell's less the perfect cell's, with its electrons exchanged at the valence band's top and no reservoir for its atoms. Its nearest atoms are in Å from its middle. An atom's moment is the spin in its share of the cell, which can be a neighbour's dangling bond's. A small v is a vacancy.", "notes_with_values_in_HSE06_unless_they_name_another_method": ["Some of these results are doubtful; see the notes after them."], "band_gap_eV": {"HSE06": 3.14, "r2SCAN": 2.6}, "binding_energies": {"at_fixed_charge": [{"reaction": "V_Si(+1) + v_Si(0) → V_Si–v_Si(+1)", "binding_eV": {"HSE06": 0.02, "r2SCAN": 0.03, "r2SCAN_in_the_large_cell": 0.03}}, {"reaction": "V_Si(0) + v_Si(0) → V_Si–v_Si(0)", "binding_eV": {"HSE06": 0.99, "r2SCAN": 1.19, "r2SCAN_in_the_large_cell": 1.19}}, {"reaction": "V_Si(0) + v_Si(-1) → V_Si–v_Si(-1)", "binding_eV": {"HSE06": 0.74, "r2SCAN": 0.94, "r2SCAN_in_the_large_cell": 0.94}}, {"reaction": "V_Si(-1) + v_Si(-1) → V_Si–v_Si(-2)", "binding_eV": {"HSE06": 0.38, "r2SCAN": 0.76, "r2SCAN_in_the_large_cell": 0.75}}, {"reaction": "V_Si(-1) + v_Si(-2) → V_Si–v_Si(-3)", "binding_eV": {"HSE06": 0.13, "r2SCAN": 0.41, "r2SCAN_in_the_large_cell": 0.42}}, {"reaction": "V_Si(-1) + v_Si(-3) → V_Si–v_Si(-4)", "binding_eV": {"HSE06": -0.18, "r2SCAN": -0.05, "r2SCAN_in_the_large_cell": -0.04}}], "by_fermi_level_in_HSE06": [{"fermi_level": "the valence band's top", "reaction": "V_Si(+1) + v_Si(0) → V_Si–v_Si(+1)", "doubt": "Undecided, since in HSE06 it would move by -0.7 eV with the rearranged states that aren't counted.", "binding_eV": {"HSE06": 0.02}}, {"fermi_level": "mid-gap", "reaction": "V_Si(0) + v_Si(-1) → V_Si–v_Si(-1)", "binding_eV": {"HSE06": 0.74}}, {"fermi_level": "the conduction band's bottom", "reaction": "V_Si(-1) + v_Si(-4) → V_Si–v_Si(-4) + e⁻", "binding_eV": {"HSE06": -0.21}}], "between_neutral_defects_in_HSE06": {"binding_eV": {"HSE06": 0.99}, "with_their_carriers_in_the_crystal": []}}, "stable_charges_in_HSE06": [1, 0, -1, -2, -3, -4], "charge_transition_levels": [{"transition": "(+1/0)", "above_valence_band_eV": {"HSE06": 0.11, "r2SCAN": -0.17, "r2SCAN_in_the_large_cell": -0.17}, "below_conduction_band_in_HSE06_eV": 3.03}, {"transition": "(0/-1)", "above_valence_band_eV": {"HSE06": 1.55, "r2SCAN": 1.16, "r2SCAN_in_the_large_cell": 1.15}, "below_conduction_band_in_HSE06_eV": 1.59}, {"transition": "(-1/-2)", "above_valence_band_eV": {"HSE06": 2.32, "r2SCAN": 1.95, "r2SCAN_in_the_large_cell": 1.95}, "below_conduction_band_in_HSE06_eV": 0.82}, {"transition": "(-2/-3)", "above_valence_band_eV": {"HSE06": 2.67, "r2SCAN": 2.37, "r2SCAN_in_the_large_cell": 2.35}, "below_conduction_band_in_HSE06_eV": 0.47}, {"transition": "(-3/-4)", "above_valence_band_eV": {"HSE06": 3.01, "r2SCAN": 2.81, "r2SCAN_in_the_large_cell": 2.81}, "below_conduction_band_in_HSE06_eV": 0.13}], "parts_alone": {"V_Si": {"stable_charges_in_HSE06": [1, 0, -1], "charge_transition_levels": [{"transition": "(+1/0)", "above_valence_band_eV": {"HSE06": 1.08, "r2SCAN": 0.99, "r2SCAN_in_the_large_cell": 0.99}, "below_conduction_band_in_HSE06_eV": 2.06}, {"transition": "(0/-1)", "above_valence_band_eV": {"HSE06": 1.96, "r2SCAN": 1.76, "r2SCAN_in_the_large_cell": 1.76}, "below_conduction_band_in_HSE06_eV": 1.18}]}, "v_Si": {"stable_charges_in_HSE06": [0, -1, -2, -3, -4], "charge_transition_levels": [{"transition": "(0/-1)", "above_valence_band_eV": {"HSE06": 1.3, "r2SCAN": 0.9, "r2SCAN_in_the_large_cell": 0.9}, "below_conduction_band_in_HSE06_eV": 1.84}, {"transition": "(-1/-2)", "above_valence_band_eV": {"HSE06": 2.42, "r2SCAN": 2.03, "r2SCAN_in_the_large_cell": 2.03}, "below_conduction_band_in_HSE06_eV": 0.72}, {"transition": "(-2/-3)", "above_valence_band_eV": {"HSE06": 2.69, "r2SCAN": 2.34, "r2SCAN_in_the_large_cell": 2.35}, "below_conduction_band_in_HSE06_eV": 0.45}, {"transition": "(-3/-4)", "above_valence_band_eV": {"HSE06": 3.11, "r2SCAN": 2.77, "r2SCAN_in_the_large_cell": 2.73}, "below_conduction_band_in_HSE06_eV": 0.03}], "levels_at_or_just_beyond_an_edge_in_HSE06": [{"transition": "(+1/0)", "above_valence_band_eV": {"HSE06": 0.0, "r2SCAN": -0.17}, "below_conduction_band_in_HSE06_eV": 3.14}]}}, "states": [{"method": "HSE06, with r²SCAN's change to the finer mesh in its energy", "charge": 3, "stable_for_fermi_levels_eV": null, "net_spin_μB": 0, "structure": "One V lies on a 4-fold site of Si, with 4 C at 1.89 to 1.92 Å. A 4-fold site of Si is empty, 3.08 Å from the V.", "energy_eV": {"HSE06": -1628.418}, "of_which_Kumagai_Oba_correction_eV": 1.097}, {"method": "HSE06, with r²SCAN's change to the finer mesh in its energy", "charge": 2, "stable_for_fermi_levels_eV": null, "net_spin_μB": 1, "structure": "One V lies on a 4-fold site of Si, with 4 C at 1.88 to 1.92 Å. A 4-fold site of Si is empty, 3.07 Å from the V. Its largest moments, in μB, are 0.67 on C, 0.52 on C, -0.38 on C, -0.24 on C and 0.11 on V. With opposed moments it may be a broken-symmetry stand-in, in which case the true spin state and the gaps to other spins may differ.", "energy_eV": {"HSE06": -1629.179}, "of_which_Kumagai_Oba_correction_eV": 0.423}, {"method": "HSE06, with r²SCAN's change to the finer mesh in its energy", "charge": 1, "stable_for_fermi_levels_eV": [0.0, 0.11], "net_spin_μB": 0, "structure": "One V lies on a 4-fold site of Si, with 4 C at 1.89 to 1.92 Å. A 4-fold site of Si is empty, 3.12 Å from the V. Its largest moments, in μB, are 0.70 on C, -0.68 on C, 0.66 on C, -0.57 on C and -0.14 on V. With opposed moments it may be a broken-symmetry stand-in, in which case the true spin state and the gaps to other spins may differ.", "energy_eV": {"HSE06": -1629.441}, "of_which_Kumagai_Oba_correction_eV": 0.079, "nearest_atoms": ["V 0.76 0.44 -1.29", "C 0.97 0.57 0.58", "C -0.80 1.37 -1.88", "C 0.78 -1.38 -1.87", "C 2.35 1.35 -1.87", "C -0.77 -2.40 0.61", "C -2.46 0.54 0.58", "C -0.75 -0.45 3.38"], "next_state_found": {"method": "HSE06, with r²SCAN's change to the finer mesh in its energy", "higher_by_eV": {"HSE06": 0.02}, "net_spin_μB": 2, "structure": "One V lies on a 4-fold site of Si, with 4 C at 1.88 to 1.92 Å. A 4-fold site of Si is empty, 3.13 Å from the V. Its largest moments, in μB, are 0.72 on C, 0.71 on C, -0.56 on C, 0.55 on C and 0.16 on V. With opposed moments it may be a broken-symmetry stand-in, in which case the true spin state and the gaps to other spins may differ."}}, {"method": "HSE06, with r²SCAN's change to the finer mesh in its energy", "charge": 0, "stable_for_fermi_levels_eV": [0.11, 1.55], "net_spin_μB": 1, "structure": "One V lies on a 4-fold site of Si, with 4 C at 1.78 to 2.00 Å. A 4-fold site of Si is empty, 3.00 Å from the V. Its largest moments, in μB, are 0.72 on C, 0.71 on C and -0.69 on C. With opposed moments it may be a broken-symmetry stand-in, in which case the true spin state and the gaps to other spins may differ.", "energy_eV": {"HSE06": -1629.331}, "of_which_Kumagai_Oba_correction_eV": 0, "nearest_atoms": ["V 0.00 -0.88 1.21", "C 0.00 0.86 0.87", "C 1.61 -1.81 0.67", "C -1.62 -1.81 0.67", "C 0.00 -0.90 3.21", "C -1.70 1.86 -1.92", "C 1.71 1.87 -1.91", "C -0.01 -1.10 -1.90"], "next_state_found": {"method": "HSE06, with r²SCAN's change to the finer mesh in its energy", "higher_by_eV": {"HSE06": 0.07}, "net_spin_μB": 1, "structure": "One V lies on a 4-fold site of Si, with 4 C at 1.78 to 1.97 Å. A 4-fold site of Si is empty, 3.04 Å from the V. Its largest moments, in μB, are 0.72 on C, 0.71 on C and -0.69 on C. With opposed moments it may be a broken-symmetry stand-in, in which case the true spin state and the gaps to other spins may differ."}}, {"method": "HSE06, with r²SCAN's change to the finer mesh in its energy", "charge": -1, "stable_for_fermi_levels_eV": [1.55, 2.32], "net_spin_μB": 2, "structure": "One V lies on a 4-fold site of Si, with 4 C at 1.76 to 2.01 Å. A 4-fold site of Si is empty, 2.99 Å from the V. Its largest moments, in μB, are 0.58 on C, 0.51 on C, 0.49 on C and -0.11 on V.", "energy_eV": {"HSE06": -1627.78}, "of_which_Kumagai_Oba_correction_eV": 0.247, "nearest_atoms": ["V -0.76 -0.44 1.21", "C 0.74 0.43 0.93", "C -0.75 -2.31 0.67", "C -2.38 0.50 0.67", "C -0.78 -0.45 3.22", "C 0.76 2.34 -1.89", "C 2.41 -0.51 -1.89", "C -0.91 -0.53 -1.89"], "next_state_found": {"method": "HSE06, with r²SCAN's change to the finer mesh in its energy", "higher_by_eV": {"HSE06": 0.05}, "net_spin_μB": 2, "structure": "One V lies on a 4-fold site of Si, with 4 C at 1.76 to 1.98 Å. A 4-fold site of Si is empty, 3.05 Å from the V. Its largest moments, in μB, are 0.57 on C, 0.55 on C and 0.47 on C."}}, {"method": "HSE06, with r²SCAN's change to the finer mesh in its energy", "charge": -2, "stable_for_fermi_levels_eV": [2.32, 2.67], "net_spin_μB": 1, "structure": "One V lies on a 4-fold site of Si, with 4 C at 1.76 to 2.08 Å. A 4-fold site of Si is empty, 2.88 Å from the V. Its largest moments, in μB, are 0.65 on C and 0.13 on C.", "energy_eV": {"HSE06": -1625.463}, "of_which_Kumagai_Oba_correction_eV": 0.822, "nearest_atoms": ["V -0.75 -0.43 1.15", "C 0.77 0.44 0.98", "C -0.76 -2.33 0.72", "C -2.40 0.50 0.72", "C 2.39 -0.49 -1.81", "C -0.91 -0.51 -1.77", "C 0.76 2.39 -1.84", "C -0.80 -0.46 3.23"], "next_state_found": {"method": "HSE06, with r²SCAN's change to the finer mesh in its energy", "higher_by_eV": {"HSE06": 0.04}, "net_spin_μB": 3, "structure": "One V lies on a 4-fold site of Si, with 4 C at 1.79 to 2.09 Å. A 4-fold site of Si is empty, 2.91 Å from the V. Its largest moments, in μB, are 1.09 on V, 0.59 on C, 0.51 on C, 0.47 on C and -0.12 on C."}}, {"method": "HSE06, with r²SCAN's change to the finer mesh in its energy", "charge": -3, "stable_for_fermi_levels_eV": [2.67, 3.01], "net_spin_μB": 0, "structure": "One V lies 0.31 Å from a 4-fold site of Si, with 4 C at 1.79 to 2.18 Å. A 4-fold site of Si is empty, 2.78 Å from the V. Its largest moments, in μB, are -1.16 on V, 0.66 on C, 0.18 on C and 0.13 on C. With opposed moments it may be a broken-symmetry stand-in, in which case the true spin state and the gaps to other spins may differ.", "energy_eV": {"HSE06": -1622.789}, "of_which_Kumagai_Oba_correction_eV": 1.725, "nearest_atoms": ["V -0.72 -0.42 1.11", "C 0.82 0.47 0.97", "C 0.75 2.31 -1.78", "C -0.81 -2.39 0.73", "C -2.47 0.49 0.73", "C -0.94 -0.56 -1.71", "C 2.43 -0.55 -1.81", "C -0.81 -0.47 3.29"], "next_state_found": {"method": "HSE06, with r²SCAN's change to the finer mesh in its energy", "higher_by_eV": {"HSE06": 0.0}, "net_spin_μB": 2, "structure": "One V lies 0.31 Å from a 4-fold site of Si, with 4 C at 1.79 to 2.18 Å. A 4-fold site of Si is empty, 2.78 Å from the V. Its largest moments, in μB, are 1.15 on V, 0.67 on C and -0.15 on C."}}, {"method": "HSE06, with r²SCAN's change to the finer mesh in its energy", "charge": -4, "stable_for_fermi_levels_eV": [3.01, 3.14], "net_spin_μB": 1, "structure": "One V lies on a 4-fold site of Si, with 4 C at 1.79 to 2.09 Å. A 4-fold site of Si is empty, 2.93 Å from the V. Its largest moments, in μB, are 1.10 on V and -0.13 on C.", "energy_eV": {"HSE06": -1619.783}, "of_which_Kumagai_Oba_correction_eV": 2.89, "nearest_atoms": ["V 0.73 0.42 1.20", "C -0.81 -0.47 0.94", "C 2.43 -0.48 0.65", "C 0.80 2.35 0.65", "C -2.43 -1.40 -1.88", "C 0.97 -1.40 -1.89", "C -0.72 1.54 -1.89", "C 0.81 0.47 3.28"], "next_state_found": {"method": "HSE06, with r²SCAN's change to the finer mesh in its energy", "higher_by_eV": {"HSE06": 0.05}, "net_spin_μB": 1, "structure": "One V lies 0.34 Å from a 4-fold site of Si, with 4 C at 1.78 to 2.21 Å. A 4-fold site of Si is empty, 2.76 Å from the V. Its largest moments, in μB, are 1.18 on V and -0.18 on C."}}], "search": {"charges_tried": [-5, -4, -3, -2, -1, 0, 1, 2, 3], "r2SCAN_relaxations_in_the_small_cell": 495, "r2SCAN_relaxations_in_the_main_cell": 124, "HSE06_relaxations": 38}, "host_crystal": {"lattice": "relaxed in r²SCAN", "primitive_cell_Å": ["3.0775 0.0000 0.0000", "-1.5388 2.6652 0.0000", "0.0000 0.0000 10.0765"], "atoms_Å": ["Si 0.0000 0.0000 10.0762", "Si 0.0000 0.0000 5.0380", "Si 0.0000 1.7768 2.5194", "Si 1.5388 0.8884 7.5577", "C 0.0000 0.0000 1.8885", "C 0.0000 0.0000 6.9268", "C 0.0000 1.7768 4.4143", "C 1.5388 0.8884 9.4526"], "static_permittivity_in_r2SCAN_xx_yy_zz": [9.7, 9.7, 10.4], "supercells": {"small": {"atoms": 96, "nearest_image_Å": 10.7}, "main": {"atoms": 160, "nearest_image_Å": 12.3, "matrix": [[0, 4, 0], [2, -1, -1], [-5, -2, 0]], "k_point": [0.188, 0.145, 0.25]}, "large": {"atoms": 320, "nearest_image_Å": 15.9}}}, "notes_on_the_results": {"notes_with_values_in_HSE06_unless_they_name_another_method": ["V_Si–v_Si(+1) is metastable: in r²SCAN the same atoms are 2.26 eV lower as another defect, which isn't counted and wasn't itself searched. There: One C lies 0.45 Å from a 4-fold site of Si, with 3 C at 1.54 Å. One V lies on a 4-fold site of Si, with 3 C at 2.02 Å. A 4-fold site of C is empty, 2.34 Å from the C and 1.61 Å from the V. Those two atoms are 3.27 Å apart. Its largest moments, in μB, are 1.68 on V.", "V_Si–v_Si(+1) has another spin within 0.1 eV, so its spin is undecided.", "V_Si–v_Si(0) is metastable: in r²SCAN the same atoms are 0.70 eV lower as another defect, which isn't counted and wasn't itself searched. There: One C lies 0.43 Å from a 4-fold site of Si, with 3 C at 1.58 Å. One V lies on a 4-fold site of Si, with 3 C at 2.00 to 2.05 Å. A 4-fold site of C is empty, 2.31 Å from the C and 1.62 Å from the V. Those two atoms are 3.28 Å apart. Its largest moments, in μB, are 1.68 on V and -0.58 on C. With opposed moments it may be a broken-symmetry stand-in, in which case the true spin state and the gaps to other spins may differ.", "V_Si–v_Si(0) has another spin within 0.1 eV, so its spin is undecided.", "V_Si–v_Si(-1) has another spin within 0.1 eV, so its spin is undecided.", "V_Si–v_Si(-2) has another spin within 0.1 eV, so its spin is undecided.", "V_Si–v_Si(-3) has another spin within 0.1 eV, so its spin is undecided.", "V_Si–v_Si(-4) has a charge correction of 2.9 eV, so its energy is less sure.", "In r²SCAN, at some Fermi levels, the atoms of V_Si–v_Si are lower as another defect of charge +2, which isn't counted. There: One C lies 0.48 Å from a 4-fold site of Si, with 3 C at 1.52 to 1.54 Å. One V lies on a 4-fold site of Si, with 3 C at 1.92 to 1.99 Å. A 4-fold site of C is empty, 2.37 Å from the C and 1.71 Å from the V. Those two atoms are 3.42 Å apart. Its largest moments, in μB, are 0.94 on V.", "v_Si(+1) is metastable: in r²SCAN the same atoms are 1.97 eV lower as another defect, which isn't counted and wasn't itself searched. There: One C lies 0.46 Å from a 4-fold site of Si, with 3 C at 1.57 to 1.58 Å. A 4-fold site of C is empty, 2.35 Å from the C. Its largest moments, in μB, are 0.59 on C.", "v_Si(0) has another spin within 0.1 eV, so its spin is undecided.", "v_Si(-4) has a charge correction of 3.2 eV, so its energy is less sure.", "In r²SCAN, at some Fermi levels, the atoms of v_Si are lower as another defect of charge +2, which isn't counted. There: One C lies 0.48 Å from a 4-fold site of Si, with 3 C at 1.53 to 1.54 Å. A 4-fold site of C is empty, 2.36 Å from the C.", "v_Si(+3) has a state in which atoms of the host have joined or left their sites to take the further holes, which isn't counted. It would lie under the less positive charges for a Fermi level below 0.23 eV."]}, "run_times": ["search of many r²SCAN relaxations, four at a time, in the small cell, 14 runs (95 to 96 atoms): 581 to 1,699 s each on 16 vCPUs (AMD EPYC, Intel Xeon).", "r²SCAN relaxation, in the main cell, 129 runs: 28 to 273 s each on 8 vCPUs (AMD EPYC, Intel Xeon).", "HSE06 band edges, in the primitive cell (8 atoms): 8 s on 32 vCPUs (AMD EPYC).", "r²SCAN band edges, in the primitive cell, 2 runs (8 atoms): 6 to 10 s each on 32 vCPUs (AMD EPYC).", "HSE06 relaxation, in the main cell, 39 runs: 5 to 23 s each on one H100.", "r²SCAN single point, in the main cell on 2×2×2 k-points, 52 runs: 31 to 184 s each on 16 vCPUs (AMD EPYC, Intel Xeon).", "r²SCAN single point, in the main cell, 21 runs: 29 to 60 s each on 8 vCPUs (AMD EPYC).", "r²SCAN relaxation, in the large cell: 31 s on 32 vCPUs (AMD EPYC).", "r²SCAN relaxation, in the large cell, 6 runs: 5 to 7 s each on one H100."]}